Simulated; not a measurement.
{"case": "Si in place of Ga at the interface of InAs on GaSb(001)", "method": "The results below are calculated by density functional theory, and not measured. Each follows the name of its functional. The learned potential PET-MAD relaxed 54 starting structures. From its lowest and displacements of the best, r²SCAN in our DFT code (PAW, 500 eV, Gaussian smearing of 0.1 eV) relaxed 12 to 0.02 eV/Å on a shifted 3×3 k-mesh, and gave the listed sites' values on 7×7. The cell keeps the clean superlattice's size. HSE06, also in our DFT code, ran on the whole cell at r²SCAN's structures. Its value is its difference from r²SCAN on 2×2, added to r²SCAN's. Taking that on 2×2 with another shift instead moves the energies and shifts that are given by up to 0.01 eV. Band edges are the bulk crystal's in the same functional, placed in the cell by the potential at its atoms. A site has spin only where a moment is given. Nothing has spin–orbit coupling.", "check_against_measurements": "Eight partition energies, of B, P and As between Si or Ge and SiGe and of Be and Zn at junctions on GaAs and InP, were compared with values worked out from measured concentrations, after scaling to the measured alloy where that differed. r²SCAN had the preferred side right in all eight and missed them by 0.05 eV (root mean square), and HSE06 by 0.07 eV, against 0.12 eV for guessing no preference. Arsenic was tested only against Ge, and the values on Si are means over two ordered alloys, of which that with 25% Ge gave P no preference. No measurement tested the segregation energies to the interface itself, the shifts, the offsets, any interstitial, any other dopant or host, or any other sort of junction.", "numerical_checks": "In 13 cases at such junctions, r²SCAN single points in VASP came within 0.02 eV of our DFT code's for one segregation energy each and any shift, and a finer k-mesh moved those by up to 0.02 eV. A longer search found no lower site for that energy. In eight more, with Li, Na, Cu, Br, Tl, Pb, Sc and Cd, r²SCAN in VASP came within 0.03 eV.", "limits": "This is one ordered interface at 0 K, with one dopant atom in each cell. It has no steps, dislocations, vacancies, clusters or second phases, which can dominate a real sample, and nothing tests whether so much of the dopant would dissolve.", "interface": "Calculated figures here are r²SCAN's, unless another method is named. The cell is a coherent (001) superlattice of 32 Å of GaSb and 29 Å of InAs, in the zinc-blende structure, at r²SCAN's lattice constant of GaSb (a = 6.132 Å). The InAs is stretched by 0.4% in the plane. Both interfaces have In–Sb bonds. In r²SCAN the clean cell has no gap on a k-mesh through Γ, so a small shift of the bands can move charge between the layers. The atoms and the period were relaxed in r²SCAN from the ideal lattice's sites. No intermixed or stepped interface was tried, and there are no dislocations.", "definitions": "The segregation energy is that of the cell with Si on the lowest site found at the interface, less that with it on the lowest found in one side's interior, both in place of Ga. It is negative where the dopant prefers the interface, which reaches from about 5.7 Å under the boundary to 3.2 Å over it. The boundary is the height at which GaSb, below, meets InAs. The energies in sites count from that lowest site at the interface. Every cell is neutral and has one dopant, so in an interior too the dopants form a sheet. Its carriers can pass to the other side, 1 to 2 nm away, so that reference isn't a bulk crystal's at a set Fermi level. The shift is the rise that the dopant gives to the bands of InAs against those of GaSb, from the electrostatic potential at each side's deep atoms, followed along its slope to the boundary. Only one of the cell's two interfaces is doped. An offset is the edge of InAs less that of GaSb. It wasn't tried in place of Sb, In or As or as an interstitial, where it may lie lower.", "warnings": ["There is no value at a lower density, so how far the results are from a lone dopant's is untested."], "dopant_density_in_1e14_per_cm2": 1.33, "segregation_energy_eV": {"from the interior of GaSb": {"r2SCAN": -0.04, "HSE06": -0.04}}, "band_offset_shift_eV": {"r2SCAN": null, "HSE06": null}, "lowest_site_at_the_interface": {"relaxed_in": "r2SCAN", "place": "the second atomic layer of GaSb", "sort": "in place of Ga", "height_over_the_boundary_A": -2.4, "neighbours": "4 Sb at 2.64 to 2.66 Å", "replaces_atom": 77}, "band_offsets_eV": {"r2SCAN": {"clean": {"valence": -0.4, "conduction": -0.77}}, "HSE06": {"clean": {"valence": -0.42, "conduction": -0.87}}}, "sites": [{"relaxed_in": "r2SCAN", "place": "the interior of GaSb", "sort": "in place of Ga", "height_over_the_boundary_A": -17.7, "neighbours": "4 Sb at 2.67 Å", "replaces_atom": 37, "counts_as_the_interface": false, "energy_eV": {"r2SCAN": 0.04, "HSE06": 0.04}}, {"relaxed_in": "r2SCAN", "place": "the eighth atomic layer of GaSb", "sort": "in place of Ga", "height_over_the_boundary_A": -11.6, "neighbours": "4 Sb at 2.67 Å", "replaces_atom": 53, "counts_as_the_interface": false, "energy_eV": {"r2SCAN": 0.04}}, {"relaxed_in": "r2SCAN", "place": "the fourth atomic layer of GaSb", "sort": "in place of Ga", "height_over_the_boundary_A": -5.5, "neighbours": "4 Sb at 2.66 to 2.67 Å", "replaces_atom": 69, "counts_as_the_interface": true, "energy_eV": {"r2SCAN": 0.03, "HSE06": 0.03}, "band_offset_shift_eV": {"r2SCAN": null, "HSE06": null}}, {"relaxed_in": "r2SCAN", "place": "the second atomic layer of GaSb", "sort": "in place of Ga", "height_over_the_boundary_A": -2.4, "neighbours": "4 Sb at 2.64 to 2.66 Å", "replaces_atom": 77, "counts_as_the_interface": true, "energy_eV": {"r2SCAN": 0.0, "HSE06": 0.0}, "band_offset_shift_eV": {"r2SCAN": null, "HSE06": null}}], "change_in_an_electrons_potential_energy": {"about": "In r²SCAN, with the dopant on that lowest site: the median over the other atoms in slices of 4 Å, against the deep atoms of GaSb.", "height_over_the_boundary_A": [-30, -26, -22, -18, -14, -10, -6, -2, 2, 6, 10, 14, 18, 22, 26, 28], "eV": [0.1, 0.08, 0.05, 0.02, -0.02, -0.08, -0.18, -0.22, -0.12, -0.02, 0.04, 0.08, 0.11, 0.12, 0.12, 0.11]}, "why_null": ["For r²SCAN's shift, HSE06's shift and a shift in sites: the doped cell has a partly filled band or bent bands, so that the shift depends on where it's read."], "structures": {"about": "Cartesian positions in Å, both relaxed in r²SCAN. The doped one has the lowest site at the interface, and began from PET-MAD's relaxed structure. Atoms count from 1.", "cell": [[8.672, 0.0, 0.0], [0.0, 8.672, 0.0], [0.0, 0.0, 61.5355]], "boundary_z": 32.34, "clean": ["Sb -0.001 2.169 0.822", "Sb -0.002 6.504 0.822", "Sb 4.335 2.169 0.822", "Sb 4.335 6.505 0.823", "Ga -0.002 0.000 2.342", "Ga -0.001 4.337 2.342", "Ga 4.335 0.001 2.343", "Ga 4.334 4.337 2.342", "Sb 2.166 0.001 3.878", "Sb 2.167 4.337 3.879", "Sb 6.503 0.001 3.879", "Sb 6.503 4.337 3.878", "Ga 2.166 2.169 5.411", "Ga 2.167 6.505 5.411", "Ga 6.503 2.169 5.411", "Ga 6.502 6.505 5.411", "Sb -0.001 2.169 6.945", "Sb -0.001 6.505 6.944", "Sb 4.335 2.169 6.944", "Sb 4.335 6.505 6.945", "Ga -0.001 0.001 8.478", "Ga -0.001 4.337 8.478", "Ga 4.335 0.001 8.478", "Ga 4.335 4.337 8.478", "Sb 2.167 0.001 10.011", "Sb 2.167 4.337 10.012", "Sb 6.503 0.001 10.012", "Sb 6.503 4.337 10.011", "Ga 2.167 2.169 11.545", "Ga 2.167 6.505 11.545", "Ga 6.503 2.169 11.545", "Ga 6.503 6.505 11.545", "Sb -0.001 2.169 13.078", "Sb -0.001 6.505 13.078", "Sb 4.335 2.169 13.078", "Sb 4.335 6.505 13.078", "Ga -0.001 0.001 14.612", "Ga -0.001 4.337 14.612", "Ga 4.335 0.001 14.612", "Ga 4.335 4.337 14.612", "Sb 2.167 0.001 16.145", "Sb 2.167 4.337 16.145", "Sb 6.503 0.001 16.145", "Sb 6.503 4.336 16.145", "Ga 2.167 2.169 17.678", "Ga 2.167 6.505 17.678", "Ga 6.503 2.168 17.679", "Ga 6.503 6.504 17.678", "Sb 0.000 2.168 19.212", "Sb -0.001 6.504 19.212", "Sb 4.335 2.168 19.212", "Sb 4.335 6.504 19.212", "Ga 0.000 0.000 20.745", "Ga 0.000 4.336 20.745", "Ga 4.336 0.000 20.745", "Ga 4.336 4.336 20.745", "Sb 2.168 0.000 22.279", "Sb 2.168 4.336 22.279", "Sb 6.504 0.000 22.279", "Sb 6.504 4.336 22.279", "Ga 2.168 2.168 23.812", "Ga 2.168 6.504 23.812", "Ga 6.504 2.168 23.812", "Ga 6.504 6.504 23.812", "Sb 0.000 2.168 25.345", "Sb 0.000 6.504 25.345", "Sb 4.336 2.168 25.345", "Sb 4.336 6.504 25.345", "Ga 0.000 0.000 26.879", "Ga 0.000 4.336 26.879", "Ga 4.336 0.000 26.879", "Ga 4.336 4.336 26.879", "Sb 2.168 0.000 28.411", "Sb 2.168 4.336 28.412", "Sb 6.504 0.000 28.412", "Sb 6.504 4.336 28.412", "Ga 2.168 2.168 29.947", "Ga 2.168 6.504 29.948", "Ga 6.504 2.168 29.948", "Ga 6.504 6.504 29.948", "Sb 0.000 2.168 31.468", "Sb 0.000 6.504 31.467", "Sb 4.336 2.168 31.467", "Sb 4.336 6.504 31.468", "In 0.000 0.000 33.227", "In 0.000 4.336 33.226", "In 4.336 0.000 33.226", "In 4.335 4.336 33.227", "As 2.168 0.000 34.748", "As 2.167 4.336 34.749", "As 6.504 0.000 34.748", "As 6.504 4.336 34.748", "In 2.168 2.168 36.273", "In 2.168 6.504 36.273", "In 6.504 2.168 36.272", "In 6.503 6.504 36.273", "As -0.001 2.168 37.792", "As 0.000 6.504 37.792", "As 4.336 2.167 37.792", "As 4.336 6.504 37.792", "In 0.000 0.000 39.313", "In -0.001 4.336 39.313", "In 4.336 0.000 39.313", "In 4.336 4.335 39.313", "As 2.168 0.000 40.833", "As 2.168 4.335 40.833", "As 6.504 0.000 40.833", "As 6.503 4.336 40.833", "In 2.168 2.168 42.353", "In 2.168 6.503 42.353", "In 6.504 2.168 42.353", "In 6.504 6.504 42.353", "As 0.000 2.167 43.873", "As 0.000 6.503 43.873", "As 4.336 2.168 43.873", "As 4.336 6.504 43.873", "In 0.000 -0.001 45.393", "In 0.000 4.335 45.392", "In 4.336 0.000 45.393", "In 4.336 4.336 45.393", "As 2.168 0.000 46.912", "As 2.168 4.336 46.913", "As 6.504 0.000 46.913", "As 6.504 4.335 46.912", "In 2.168 2.168 48.432", "In 2.168 6.504 48.433", "In 6.504 2.168 48.433", "In 6.504 6.503 48.432", "As 0.000 2.167 49.952", "As -0.001 6.504 49.952", "As 4.336 2.168 49.952", "As 4.336 6.504 49.953", "In 0.000 -0.001 51.473", "In 0.000 4.336 51.472", "In 4.336 0.000 51.472", "In 4.335 4.336 51.473", "As 2.168 0.000 52.992", "As 2.167 4.336 52.993", "As 6.503 0.000 52.992", "As 6.504 4.336 52.992", "In 2.167 2.167 54.512", "In 2.168 6.504 54.512", "In 6.504 2.168 54.512", "In 6.503 6.504 54.512", "As -0.001 2.168 56.033", "As -0.001 6.504 56.033", "As 4.335 2.168 56.033", "As 4.335 6.504 56.033", "In -0.001 -0.001 57.552", "In -0.001 4.336 57.552", "In 4.335 0.000 57.552", "In 4.334 4.336 57.552", "As 2.167 0.000 59.077", "As 2.167 4.336 59.078", "As 6.503 0.000 59.077", "As 6.503 4.336 59.076", "In 2.167 2.168 60.599", "In 2.167 6.504 60.599", "In 6.503 2.168 60.599", "In 6.502 6.503 60.598"], "doped": ["Sb -0.002 2.183 0.855", "Sb -0.002 6.519 0.854", "Sb 4.334 2.183 0.855", "Sb 4.334 6.518 0.854", "Ga -0.001 0.014 2.372", "Ga -0.001 4.351 2.372", "Ga 4.334 0.014 2.372", "Ga 4.334 4.350 2.372", "Sb 2.167 0.013 3.908", "Sb 2.167 4.349 3.908", "Sb 6.503 0.013 3.908", "Sb 6.503 4.349 3.908", "Ga 2.167 2.180 5.438", "Ga 2.167 6.517 5.439", "Ga 6.503 2.181 5.439", "Ga 6.503 6.517 5.439", "Sb -0.001 2.181 6.972", "Sb -0.001 6.518 6.973", "Sb 4.335 2.181 6.972", "Sb 4.335 6.518 6.973", "Ga -0.001 0.014 8.504", "Ga -0.001 4.349 8.503", "Ga 4.335 0.014 8.504", "Ga 4.335 4.349 8.503", "Sb 2.167 0.014 10.037", "Sb 2.167 4.349 10.037", "Sb 6.503 0.014 10.037", "Sb 6.503 4.349 10.037", "Ga 2.167 2.181 11.569", "Ga 2.167 6.517 11.568", "Ga 6.503 2.181 11.569", "Ga 6.503 6.517 11.567", "Sb -0.001 2.181 13.103", "Sb -0.002 6.517 13.101", "Sb 4.335 2.181 13.103", "Sb 4.335 6.517 13.100", "Ga -0.002 0.012 14.633", "Ga -0.002 4.350 14.633", "Ga 4.335 0.012 14.632", "Ga 4.335 4.350 14.633", "Sb 2.167 0.012 16.165", "Sb 2.167 4.350 16.165", "Sb 6.503 0.012 16.167", "Sb 6.502 4.349 16.168", "Ga 2.167 2.181 17.692", "Ga 2.167 6.517 17.698", "Ga 6.502 2.181 17.698", "Ga 6.502 6.517 17.699", "Sb 0.000 2.181 19.228", "Sb -0.001 6.516 19.233", "Sb 4.332 2.181 19.228", "Sb 4.334 6.516 19.233", "Ga -0.002 0.015 20.760", "Ga -0.002 4.346 20.761", "Ga 4.335 0.015 20.761", "Ga 4.335 4.347 20.762", "Sb 2.166 0.010 22.297", "Sb 2.166 4.350 22.297", "Sb 6.503 0.012 22.293", "Sb 6.503 4.350 22.295", "Ga 2.166 2.180 23.823", "Ga 2.166 6.516 23.832", "Ga 6.502 2.180 23.820", "Ga 6.502 6.517 23.832", "Sb -0.002 2.181 25.359", "Sb 0.004 6.517 25.371", "Sb 4.333 2.180 25.358", "Sb 4.328 6.517 25.371", "Ga -0.006 0.018 26.894", "Ga -0.007 4.343 26.893", "Ga 4.338 0.019 26.894", "Ga 4.338 4.343 26.892", "Sb 2.166 -0.003 28.436", "Sb 2.165 4.364 28.434", "Sb 6.501 0.005 28.430", "Sb 6.501 4.355 28.429", "Si 2.163 2.180 29.954", "Ga 2.164 6.516 30.010", "Ga 6.499 2.180 29.943", "Ga 6.500 6.516 29.974", "Sb 0.001 2.179 31.478", "Sb -0.012 6.515 31.501", "Sb 4.324 2.178 31.476", "Sb 4.339 6.516 31.501", "In 0.003 0.011 33.265", "In 0.006 4.348 33.265", "In 4.320 0.011 33.266", "In 4.321 4.347 33.263", "As 2.161 0.014 34.785", "As 2.164 4.345 34.786", "As 6.498 0.021 34.767", "As 6.499 4.337 34.764", "In 2.161 2.179 36.323", "In 2.161 6.515 36.323", "In 6.497 2.180 36.308", "In 6.496 6.514 36.297", "As -0.011 2.180 37.828", "As -0.011 6.515 37.825", "As 4.333 2.180 37.828", "As 4.333 6.516 37.826", "In -0.005 0.009 39.353", "In -0.003 4.350 39.354", "In 4.328 0.011 39.354", "In 4.328 4.350 39.354", "As 2.162 0.013 40.871", "As 2.163 4.347 40.873", "As 6.498 0.012 40.867", "As 6.499 4.348 40.868", "In 2.163 2.179 42.396", "In 2.163 6.516 42.393", "In 6.499 2.180 42.392", "In 6.499 6.516 42.391", "As -0.006 2.180 43.912", "As -0.005 6.516 43.910", "As 4.333 2.180 43.911", "As 4.332 6.516 43.910", "In -0.005 0.012 45.432", "In -0.005 4.349 45.432", "In 4.333 0.012 45.432", "In 4.333 4.348 45.432", "As 2.164 0.012 46.950", "As 2.164 4.348 46.950", "As 6.500 0.012 46.952", "As 6.500 4.349 46.952", "In 2.164 2.180 48.469", "In 2.164 6.516 48.470", "In 6.500 2.180 48.471", "In 6.500 6.516 48.472", "As -0.003 2.180 49.990", "As -0.003 6.516 49.991", "As 4.332 2.180 49.990", "As 4.332 6.516 49.991", "In -0.003 0.012 51.509", "In -0.003 4.348 51.509", "In 4.332 0.012 51.509", "In 4.333 4.348 51.509", "As 2.165 0.013 53.030", "As 2.165 4.349 53.030", "As 6.501 0.013 53.029", "As 6.501 4.349 53.029", "In 2.165 2.181 54.548", "In 2.165 6.517 54.547", "In 6.501 2.181 54.547", "In 6.501 6.517 54.547", "As -0.003 2.182 56.069", "As -0.003 6.518 56.069", "As 4.333 2.182 56.069", "As 4.333 6.518 56.069", "In -0.002 0.015 57.586", "In -0.002 4.351 57.586", "In 4.334 0.015 57.586", "In 4.334 4.351 57.586", "As 2.166 0.015 59.111", "As 2.166 4.351 59.111", "As 6.502 0.013 59.111", "As 6.502 4.349 59.111", "In 2.166 2.183 60.631", "In 2.166 6.519 60.631", "In 6.502 2.181 60.631", "In 6.502 6.517 60.630"]}, "run_times": ["r²SCAN relaxation in our DFT code, 13 runs (160 atoms): 394 to 1,511 s each on 16 vCPUs (AMD EPYC, Intel Xeon).", "search of the dopant's sites with the learned potential PET-MAD (160 atoms): 87 s on 16 vCPUs (Intel Xeon).", "r²SCAN single point in our DFT code, 4 runs (160 atoms): 303 to 365 s each on 32 vCPUs (AMD EPYC).", "r²SCAN single point in our DFT code, 5 runs (160 atoms): 443 to 1,349 s each on 60 vCPUs (AMD EPYC, Intel Xeon).", "HSE06 single point in our DFT code, 8 runs (160 atoms): 177 to 533 s each on 60 vCPUs (AMD EPYC, Intel Xeon).", "r²SCAN single point in our DFT code, 8 runs (160 atoms): 92 to 184 s each on 16 vCPUs (AMD EPYC, Intel Xeon).", "r²SCAN band edges of a bulk crystal in our DFT code, 4 runs (2 atoms): 5 to 9 s each on 16 vCPUs (AMD EPYC).", "HSE06 band edges of a bulk crystal in our DFT code, 2 runs (2 atoms): 11 to 12 s each on 16 vCPUs (AMD EPYC)."]}